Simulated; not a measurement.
{"series": "Core levels after adsorption of MoF6 on fluorinated crystalline oxides", "what_changes": "the oxide", "about": "These values are gathered from the members' own records, and the series may have further members that aren't given here. A pair of members is compared in the methods that have both. The methods disagree on it if two put it in opposite orders, each by more than any stated margin, and it's otherwise too close to tell if one is within that margin. Signs are counted likewise. A percentage is null where the mean size is within the margin. Agreement between methods doesn't show that they're right.", "quantities": [{"quantity": "Mo 3d5/2 binding energy from the clean face's vacuum level, in eV", "methods_and_checks": ["Plane-wave PAW DFT in VASP 6.6.1, as the difference of total energies with and without a core hole, corrected on a surface for the hole's periodic images. Each functional takes the same structure, which r²SCAN+rVV10 in our DFT code relaxed, mostly from a learned potential's proposal. Each element's binding energies are tied to one measured line, so the functionals' agreement on their size shows little, and it's their changes between members that test them. The runs have a frozen core, and on our test molecules r²SCAN's 2p shifts of Al, Si, P and S were on average 6 to 7% larger than all-electron PySCF's, by up to 0.6 eV, and some metals' were off by as large a share or more. A small shift whose initial- and final-state parts nearly cancel can be off by a larger one. A member with unlike atoms of an element gives the sort that its note names. Unless the quantity names an element, that atom can be of another element from one member to the next, as the one that binds comes first. Outside metals each face has its own zero, its vacuum level, so a change of binding energy between faces includes that of their potentials, and spectra wouldn't show it as it stands. Members can differ in their site and coverage, and their own records have the known errors."], "members": [{"member": "fluorinated wurtzite ZnO(10-10), with 11.9 F per nm²", "note": "3d5/2 of Mo in MoF6, bonded to 6 F, and to O of the surface; its own record has a doubt; its sort is unchecked against measurements. Its energy was slow to settle, probably as electrons drifted into a level that the hole pulls down, so every functional's value may include some or all of that transfer. Its values, but for PBEsol's, are from a second start, which stops sooner, with less transfer of electrons, and where a transfer is real the first may be the better.", "HSE06": 242.3, "PBEsol": 240.3}, {"member": "fluorinated monoclinic HfO₂(-111), with 18.3 F per nm²", "note": "3d5/2 of Mo in MoF6, bonded to 6 F; its own record has a doubt; its sort is unchecked against measurements. Its energy was slow to settle, probably as electrons drifted into a level that the hole pulls down, so every functional's value may include some or all of that transfer.", "PBEsol": 241.75}]}, {"quantity": "shift from free MoF6's Mo bonded to 6 F, in eV", "methods_and_checks": ["Plane-wave PAW DFT in VASP 6.6.1, as the difference of total energies with and without a core hole, corrected on a surface for the hole's periodic images. Each functional takes the same structure, which r²SCAN+rVV10 in our DFT code relaxed, mostly from a learned potential's proposal. Each element's binding energies are tied to one measured line, so the functionals' agreement on their size shows little, and it's their changes between members that test them. The runs have a frozen core, and on our test molecules r²SCAN's 2p shifts of Al, Si, P and S were on average 6 to 7% larger than all-electron PySCF's, by up to 0.6 eV, and some metals' were off by as large a share or more. A small shift whose initial- and final-state parts nearly cancel can be off by a larger one. A member with unlike atoms of an element gives the sort that its note names. Unless the quantity names an element, that atom can be of another element from one member to the next, as the one that binds comes first. Outside metals each face has its own zero, its vacuum level, so a change of binding energy between faces includes that of their potentials, and spectra wouldn't show it as it stands. Members can differ in their site and coverage, and their own records have the known errors."], "members": [{"member": "fluorinated wurtzite ZnO(10-10), with 11.9 F per nm²", "note": "3d5/2 of Mo in MoF6, bonded to 6 F, and to O of the surface; counted from free MoF6's Mo bonded to 6 F; its own record has a doubt; its sort is unchecked against measurements. Its energy was slow to settle, probably as electrons drifted into a level that the hole pulls down, so every functional's value may include some or all of that transfer. Its values, but for PBEsol's, are from a second start, which stops sooner, with less transfer of electrons, and where a transfer is real the first may be the better.", "HSE06": -2.52, "PBEsol": -2.61}, {"member": "fluorinated monoclinic HfO₂(-111), with 18.3 F per nm²", "note": "3d5/2 of Mo in MoF6, bonded to 6 F; counted from free MoF6's Mo bonded to 6 F; its own record has a doubt; its sort is unchecked against measurements. Its energy was slow to settle, probably as electrons drifted into a level that the hole pulls down, so every functional's value may include some or all of that transfer.", "PBEsol": -1.17}]}, {"quantity": "F 1s binding energy from the clean face's vacuum level, in eV", "methods_and_checks": ["Plane-wave PAW DFT in VASP 6.6.1, as the difference of total energies with and without a core hole, corrected on a surface for the hole's periodic images. Each functional takes the same structure, which r²SCAN+rVV10 in our DFT code relaxed, mostly from a learned potential's proposal. Each element's binding energies are tied to one measured line, so the functionals' agreement on their size shows little, and it's their changes between members that test them. The runs have a frozen core, and on our test molecules r²SCAN's 2p shifts of Al, Si, P and S were on average 6 to 7% larger than all-electron PySCF's, by up to 0.6 eV, and some metals' were off by as large a share or more. A small shift whose initial- and final-state parts nearly cancel can be off by a larger one. A member with unlike atoms of an element gives the sort that its note names. Unless the quantity names an element, that atom can be of another element from one member to the next, as the one that binds comes first. Outside metals each face has its own zero, its vacuum level, so a change of binding energy between faces includes that of their potentials, and spectra wouldn't show it as it stands. Members can differ in their site and coverage, and their own records have the known errors."], "members": [{"member": "fluorinated wurtzite ZnO(10-10), with 11.9 F per nm²", "note": "1s of F in MoF6, bonded to Mo, and to 2 Zn of the surface; its own record has a doubt; its sort is unchecked against measurements", "r²SCAN": 692.24, "HSE06": 692.36, "PBEsol": 691.99}, {"member": "fluorinated monoclinic HfO₂(-111), with 18.3 F per nm²", "note": "1s of F in MoF6, bonded to Mo, and to Hf of the surface; its sort is unchecked against measurements", "r²SCAN": 693.17, "HSE06": 693.24, "PBEsol": 693.02}], "agreement": {"margin": 0.1, "all methods": {"on_each_member's_sign": {"agree": 2, "disagree": 0}, "on_each_pair's_order": {"agree": 1, "disagree": 0}}, "HSE06 against r²SCAN": {"on_each_member's_sign": {"agree": 2, "disagree": 0}, "on_each_pair's_order": {"agree": 1, "disagree": 0}, "mean_difference": 0.095, "mean_absolute_difference_as_percent_of_the_mean_size": 0.0, "mean_absolute_difference_in_changes_between_members_as_percent_of_their_mean_size": 5.4}, "PBEsol against r²SCAN": {"on_each_member's_sign": {"agree": 2, "disagree": 0}, "on_each_pair's_order": {"agree": 1, "disagree": 0}, "mean_difference": -0.2, "mean_absolute_difference_as_percent_of_the_mean_size": 0.0, "mean_absolute_difference_in_changes_between_members_as_percent_of_their_mean_size": 10.8}}}, {"quantity": "shift from free MoF6's F bonded to Mo, in eV", "methods_and_checks": ["Plane-wave PAW DFT in VASP 6.6.1, as the difference of total energies with and without a core hole, corrected on a surface for the hole's periodic images. Each functional takes the same structure, which r²SCAN+rVV10 in our DFT code relaxed, mostly from a learned potential's proposal. Each element's binding energies are tied to one measured line, so the functionals' agreement on their size shows little, and it's their changes between members that test them. The runs have a frozen core, and on our test molecules r²SCAN's 2p shifts of Al, Si, P and S were on average 6 to 7% larger than all-electron PySCF's, by up to 0.6 eV, and some metals' were off by as large a share or more. A small shift whose initial- and final-state parts nearly cancel can be off by a larger one. A member with unlike atoms of an element gives the sort that its note names. Unless the quantity names an element, that atom can be of another element from one member to the next, as the one that binds comes first. Outside metals each face has its own zero, its vacuum level, so a change of binding energy between faces includes that of their potentials, and spectra wouldn't show it as it stands. Members can differ in their site and coverage, and their own records have the known errors."], "members": [{"member": "fluorinated wurtzite ZnO(10-10), with 11.9 F per nm²", "note": "1s of F in MoF6, bonded to Mo, and to 2 Zn of the surface; counted from free MoF6's F bonded to Mo; its own record has a doubt; its sort is unchecked against measurements", "r²SCAN": -0.9, "HSE06": -0.85, "PBEsol": -1.1}, {"member": "fluorinated monoclinic HfO₂(-111), with 18.3 F per nm²", "note": "1s of F in MoF6, bonded to Mo, and to Hf of the surface; counted from free MoF6's F bonded to Mo; its sort is unchecked against measurements", "r²SCAN": 0.03, "HSE06": 0.04, "PBEsol": -0.07}], "agreement": {"margin": 0.1, "all methods": {"on_each_member's_sign": {"agree": 1, "disagree": 0, "too_close_to_tell": 1}, "on_each_pair's_order": {"agree": 1, "disagree": 0}}, "HSE06 against r²SCAN": {"on_each_member's_sign": {"agree": 1, "disagree": 0, "too_close_to_tell": 1}, "on_each_pair's_order": {"agree": 1, "disagree": 0}, "mean_difference": 0.03, "mean_absolute_difference_as_percent_of_the_mean_size": 6.5, "mean_absolute_difference_in_changes_between_members_as_percent_of_their_mean_size": 4.3}, "PBEsol against r²SCAN": {"on_each_member's_sign": {"agree": 1, "disagree": 0, "too_close_to_tell": 1}, "on_each_pair's_order": {"agree": 1, "disagree": 0}, "mean_difference": -0.15, "mean_absolute_difference_as_percent_of_the_mean_size": 32.3, "mean_absolute_difference_in_changes_between_members_as_percent_of_their_mean_size": 10.8}}}, {"quantity": "shift from the substrate's own line, of a surface atom that the species has changed, in eV", "methods_and_checks": ["Plane-wave PAW DFT in VASP 6.6.1, as the difference of total energies with and without a core hole, corrected on a surface for the hole's periodic images. Each functional takes the same structure, which r²SCAN+rVV10 in our DFT code relaxed, mostly from a learned potential's proposal. Each element's binding energies are tied to one measured line, so the functionals' agreement on their size shows little, and it's their changes between members that test them. The runs have a frozen core, and on our test molecules r²SCAN's 2p shifts of Al, Si, P and S were on average 6 to 7% larger than all-electron PySCF's, by up to 0.6 eV, and some metals' were off by as large a share or more. A small shift whose initial- and final-state parts nearly cancel can be off by a larger one. A member with unlike atoms of an element gives the sort that its note names. Unless the quantity names an element, that atom can be of another element from one member to the next, as the one that binds comes first. Outside metals each face has its own zero, its vacuum level, so a change of binding energy between faces includes that of their potentials, and spectra wouldn't show it as it stands. Members can differ in their site and coverage, and their own records have the known errors."], "members": [{"member": "fluorinated wurtzite ZnO(10-10), with 11.9 F per nm²", "note": "2p3/2 of surface Zn bonded to 2 O and F, and to F of the species; its own record has a doubt; its sort is unchecked against measurements", "r²SCAN": 0.93, "HSE06": 0.99, "PBEsol": 0.82}, {"member": "fluorinated monoclinic HfO₂(-111), with 18.3 F per nm²", "note": "4f7/2 of surface Hf bonded to 3 O and 4 F, and to F of the species; its sort is unchecked against measurements", "r²SCAN": 1.09, "HSE06": 1.14, "PBEsol": 1.03}], "agreement": {"margin": 0.1, "all methods": {"on_each_member's_sign": {"agree": 2, "disagree": 0}, "on_each_pair's_order": {"agree": 1, "disagree": 0}}, "HSE06 against r²SCAN": {"on_each_member's_sign": {"agree": 2, "disagree": 0}, "on_each_pair's_order": {"agree": 1, "disagree": 0}, "mean_difference": 0.055, "mean_absolute_difference_as_percent_of_the_mean_size": 5.4, "mean_absolute_difference_in_changes_between_members_as_percent_of_their_mean_size": 6.3}, "PBEsol against r²SCAN": {"on_each_member's_sign": {"agree": 2, "disagree": 0}, "on_each_pair's_order": {"agree": 1, "disagree": 0}, "mean_difference": -0.085, "mean_absolute_difference_as_percent_of_the_mean_size": 8.4, "mean_absolute_difference_in_changes_between_members_as_percent_of_their_mean_size": 31.3}}}]}